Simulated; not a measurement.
{"formula": "SbOF3", "space_group": "P-1", "property": "lattice thermal conductivity", "of": {"temperature_K": 300}, "method": {"name": "the phonons' Boltzmann equation with three-phonon, four-phonon and isotope scattering, and wave-like tunnelling between branches, on forces from r²SCAN+rVV10", "program": "The DFT code, phono3py 4.13 and FourPhonon 1.3, with our own scripts for the force constants", "known_error": "In our test of r²SCAN+rVV10 near 300 K on 14 crystals of layers or chains, and none of molecules, it was typically a factor of 1.4 from the measured value, and mostly too high."}, "notes": ["The crystal is taken as perfectly ordered, and any mixing of its elements on one kind of site, as in a solid solution, would usually lower the conductivity, and greatly if their masses differ widely.", "The conductivity is a mean over directions, for the perfect lattice as it is at 0 K, whether or not that survives to this temperature.", "The force constants were fitted to the forces in 142 randomly displaced supercells, with Born charges found by perturbation theory with r²SCAN.", "The strongest bonds set the cubic forces' share, which says little of a loosely held atom.", "The carriers' medians are weighted by the heat that each mode carries, and that of the free path needn't be the product of the other two. These medians follow whichever modes still carry the heat, so more scattering can raise them.", "Branches are counted from the lowest at each wavevector.", "The phonons' mesh has 441 wavevectors, and a listed mode's share of the heat is that of all its equivalent wavevectors together. The modes nearest Γ also stand for the longer waves that the mesh misses, so their shares, and those of the lowest frequencies, depend on the mesh. The four-phonon rates are sampled at random, so the lifetime and share of a mode that is scattered mostly that way can be far off.", "Tunnelling between branches is in the conductivity, and is left out of the shares of the heat and of the medians.", "An element's sites are numbered in the order in which the structure lists them.", "Wavevectors q are in the reciprocal axes of the conventional cell.", "The values leave out spin–orbit coupling.", "The remaining notes are on the crystal's structure and ground state.", "The gap of a halide in r²SCAN+rVV10 is typically 25 to 35% too narrow, by our tests."], "caution": "Some of these results are doubtful; see the notes after them.", "values": {"conductivity_W_per_m_K": 1.5, "conductivity_by_axis_W_per_m_K": {"a": null, "b": null, "c": null}, "principal_conductivities_W_per_m_K": [null, null, 2.1], "isotopically_pure_conductivity_W_per_m_K": 1.5, "conductivity_in_100_nm_grains_W_per_m_K": 1.2, "frequency_below_which_heat_is_carried_in_100_nm_grains_cm-1": {"50%": 36, "90%": 220}, "percent_of_heat_by_the_lowest_three_branches_in_100_nm_grains": 64, "lattice_thermal_diffusivity_mm2_per_s": 0.71, "isochoric_heat_capacity_MJ_per_m3_K": 2.11, "heat_carriers": {"median_free_path_nm": 19, "median_speed_km_per_s": 1.8, "median_lifetime_ps": 10, "percent_of_heat_capacity_that_carries_half_the_heat": 0.57}, "frequency_below_which_heat_is_carried_cm-1": {"50%": 31, "90%": 187}, "percent_of_heat_by_frequency_cm-1": {"0 to 50": 72, "50 to 100": 10, "100 to 150": 5, "150 to 200": 4, "200 to 250": 3, "250 to 300": 2, "over 300": 3}, "percent_of_heat_by_branch": {"1": 15, "2": 28, "3": 29, "4": 4, "5": 2, "6": 1, "7 to 60": 20}, "modes_that_carry_the_most_heat": [{"branch": 3, "at": "q = (0, 1/7, 0)", "equivalent_wavevectors": 2, "frequency_cm-1": 26, "speed_km_per_s": 4.0, "lifetime_ps": 37, "percent_of_heat": 4.9}, {"branch": 3, "at": "q = (0, 0, 1/7)", "equivalent_wavevectors": 2, "frequency_cm-1": 27, "speed_km_per_s": 4.5, "lifetime_ps": 24, "percent_of_heat": 4.1}, {"branch": 3, "at": "q = (1/9, 0, −1/9)", "equivalent_wavevectors": 2, "frequency_cm-1": 21, "speed_km_per_s": 4.3, "lifetime_ps": 19, "percent_of_heat": 3.4}, {"branch": 2, "at": "q = (0, 1/7, 0)", "equivalent_wavevectors": 2, "frequency_cm-1": 10, "speed_km_per_s": 2.2, "lifetime_ps": 69, "percent_of_heat": 2.8}, {"branch": 3, "at": "q = (−1/9, 1/7, 1/9)", "equivalent_wavevectors": 2, "frequency_cm-1": 34, "speed_km_per_s": 3.9, "lifetime_ps": 19, "percent_of_heat": 2.4}, {"branch": 3, "at": "q = (1/9, −1/7, 2/63)", "equivalent_wavevectors": 2, "frequency_cm-1": 28, "speed_km_per_s": 3.6, "lifetime_ps": 21, "percent_of_heat": 2.4}, {"branch": 3, "at": "q = (0, 1/7, −1/7)", "equivalent_wavevectors": 2, "frequency_cm-1": 31, "speed_km_per_s": 3.6, "lifetime_ps": 16, "percent_of_heat": 1.7}, {"branch": 2, "at": "q = (0, 1/7, −1/7)", "equivalent_wavevectors": 2, "frequency_cm-1": 17, "speed_km_per_s": 2.2, "lifetime_ps": 39, "percent_of_heat": 1.6}], "heat_capacity_weighted_anharmonic_linewidth_percent_of_frequency": 3.2, "that_linewidth_without_four_phonon_scattering_percent": 2.0, "cubic_forces_at_classical_thermal_displacements_percent_of_harmonic": 15, "four_phonon_percent_of_heat_carrying_phonons_scattering": 27, "tunnelling_percent_of_conductivity": 17}, "structure": {"cell": {"a": 5.428, "b": 7.787, "c": 8.277, "alpha": 95.44, "beta": 115.02, "gamma": 100.42}, "sites": [["Sb", "2i", 0.0284, 0.0281, 0.2103], ["Sb", "2i", 0.0877, 0.3159, 0.5736], ["O", "2i", 0.0314, 0.7688, 0.6785], ["O", "2i", 0.1288, 0.8903, 0.3969], ["F", "2i", 0.0641, 0.8587, 0.0159], ["F", "2i", 0.184, 0.4475, 0.8003], ["F", "2i", 0.2336, 0.559, 0.5192], ["F", "2i", 0.3437, 0.1038, 0.9061], ["F", "2i", 0.4011, 0.1293, 0.2699], ["F", "2i", 0.4458, 0.2766, 0.6463]], "relaxed_in": "r²SCAN+rVV10", "starting_structure": "a calculated one from the Alexandria database"}, "ground_state": {"method": "r²SCAN+rVV10", "program": "dft", "energy_above_hull_meV_per_atom": 33, "magnetic_order": "none"}, "notes_on_the_results": {"notes": ["The direction of the lowest principal value lies along the normal to b and c.", "The lowest value by direction isn't settled, since much of it is tunnelling between modes, which this method overestimates across weakly bound layers or chains. So only the highest counts as a value.", "The conductivity would be 39% higher without four-phonon scattering, and unchanged in the relaxation-time approximation.", "Our own correction for the longest sound waves, which phono3py's mesh samples poorly, gives 13% of the conductivity.", "The grains' walls are taken to scatter every phonon. The conductivity in grains includes 0.26 W/(m K) of tunnelling, which was calculated again with the walls' scattering added to the modes' widths.", "Tunnelling isn't calculated again for the mean values without four-phonon scattering and with one isotope of each element, but is held at 0.26 W/(m K).", "By the fitted force constants, the lowest optical mode at Γ is 52 cm⁻¹, with 49% of its kinetic energy on F (19% on F5 and 16% on F6), 34% on Sb (18% on Sb2 and 15% on Sb1) and 18% on O (17% on O1); and the lowest mode of the waves that double the cell, at q = (0, 0, 1/2), is 20 cm⁻¹, with 61% of its kinetic energy on Sb (43% on Sb2 and 18% on Sb1), 28% on F and 11% on O. Under 40 cm⁻¹ the fit can be off by tens of cm⁻¹, and can hide a weak instability. A mode can be low because its atoms are heavy, so these shares needn't show which atom is held most loosely.", "A separate calculation of its harmonic spectrum, by frozen waves, found no imaginary mode at its own wavevectors.", "The remaining notes are on the crystal's structure and ground state.", "The crystal's relaxation moved far from the starting structure.", "Another structure of this formula, one built by analogy with a form of IOF₃, in space group P2_12_12_1, whose strongest bonds, judged by their lengths, form a three-dimensional network, lies 27 meV per atom below the crystal."]}, "run_times": {"this_property": ["Drawing of randomly displaced supercells: 3 s on 4 vCPUs (AMD EPYC).", "r²SCAN+rVV10 single point, 142 runs: from 8 s (80 atoms, 2 k-points) to 29 s (100 atoms, 4 k-points) on 16 vCPUs, summing to 32 min.", "r²SCAN+rVV10 single point, 4 runs (60 atoms, 3 k-points): 13 to 15 s each on 4 vCPUs (AMD EPYC), summing to 57 s.", "r²SCAN DFPT permittivity and Born charges with their ground state (20 atoms, 40 k-points, further k-points of its own for the field's response): 40 s on 16 vCPUs (AMD EPYC).", "phono3py and FourPhonon, phonon Boltzmann transport with three-phonon scattering and randomly sampled four-phonon processes, after a fit of force constants to given forces (20 atoms, 441 three-phonon q-points): 19 min on 16 vCPUs (AMD EPYC).", "Together these used 14 vCPU-hours."]}}